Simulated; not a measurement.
{"formula": "Mg3Ir2Al", "space_group": "Fd-3m", "property": "electric field gradients and quadrupole couplings", "method": {"name": "r²SCAN", "program": "dft", "known_error": "These runs use's own PAW data, which differ from the ground state's."}, "notes": ["The gradients are for atoms at rest. Vzz is the tensor's principal value of largest size. A coupling is the size of eQVzz/h, for the isotope's tabulated quadrupole moment Q (Stone, IAEA, INDC(NDS)-0833, 2021).", "Spin–orbit coupling is left out, which can move the gradients at and beside Ir. In our tests it moved some heavy elements' by next to nothing, and Bi's in Bi₂Se₃ by over half."], "caution": "Some of these results are doubtful; see the notes after them.", "values": {"sites": {"Mg": {"Vzz_1e21_V_per_m2": -2.91, "asymmetry": 0.32, "isotope": "25Mg", "quadrupole_coupling_size_MHz": 14.0, "highest_NQR_line_MHz": 4.13}, "Ir": {"Vzz_1e21_V_per_m2": -13.8, "asymmetry": 0.0, "Vzz_axis": "along ⟨111⟩", "isotope": "191Ir", "quadrupole_coupling_size_MHz": 273, "highest_NQR_line_MHz": 136}, "Al": {"Vzz_1e21_V_per_m2": -1.81, "asymmetry": 0.0, "isotope": "27Al", "quadrupole_coupling_size_MHz": 6.42, "highest_NQR_line_MHz": 1.93}}}, "structure": {"origin_choice": 2, "cell": {"a": 11.711}, "sites": [["Mg", "48f", 0.4239, 0.125, 0.125], ["Ir", "32e", 0.2127, 0.2127, 0.2127], ["Al", "16c", 0, 0, 0]], "relaxed_in": "r²SCAN", "starting_structure": "a guess, made by putting other elements into another crystal's structure, and relaxing or resizing it with learned potentials"}, "ground_state": {"method": "r²SCAN", "program": "dft", "energy_above_hull_meV_per_atom": 0, "magnetic_order": "none"}, "notes_on_the_results": {"notes": ["Among the atoms of Ir, Vzz lies along 4 different directions.", "By Löwdin's projections in the DFT code, Ir's d orbitals hold 8.51 electrons, and dxy + dx²−y² − (dxz + dyz)/2 − dz² is +0.08, with z along the axis of Vzz. These counts move charge from anions to cations, so they compare only between sites with like neighbours, and to about 0.03 electron. A positive imbalance makes Vzz more positive, but uneven p orbitals, which aren't counted, often outweigh it.", "The gradient at Ir is less sure than the known error says.", "At Mg and Al, a coarser mesh of k-points may change the gradient by up to a quarter, or by 0.04 × 10²¹ V/m² where it is small."]}, "run_times": {"this_property": ["r²SCAN single point with electric field gradients (24 atoms, 8×8×8 k-mesh): 58 s on 4 vCPUs (Intel Xeon).", "r²SCAN single point with electric field gradients on a coarser k-mesh as a check (24 atoms, 6×6×6 k-mesh): 30 s on 4 vCPUs (Intel Xeon).", "r²SCAN single point (24 atoms, 6×6×6 k-mesh): 30 s on 4 vCPUs (AMD EPYC).", "Together these used 7.9 vCPU-minutes."]}}